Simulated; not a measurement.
{"series": "Ions by the loss of X from TaCl4X, in the gas", "what_changes": "the ligand X", "about": "These values are gathered from the members' own records, and the series may have further members that aren't given here. A pair of members is compared in the methods that have both. The methods disagree on it if two put it in opposite orders, each by more than any stated margin, and it's otherwise too close to tell if one is within that margin. Signs are counted likewise. A percentage is null where the mean size is within the margin. Agreement between methods doesn't show that they're right.", "quantities": [{"quantity": "the threshold at 0 K of dissociative attachment, with the electron on what is lost, in eV", "methods_and_checks": ["A threshold is the least energy that an electron has to bring for the parts at rest, with no barrier or resonance calculated, and a negative one means that the step gives out energy. Single points in PySCF, in a triple-zeta basis with diffuse functions (quadruple zeta for CCSD(T)), on ωB97X-D3(BJ) structures, with a shared spin–orbit shift and, unless the value is vertical, zero-point energy. A member may never have been made. Each ion has the lowest form that any start reached. Other isomers weren't searched for, and may lie lower. Thresholds of attachment aren't checked against measurements."], "members": [{"member": "e⁻ + TaCpCl4 → TaCl4 + Cp⁻ (X = Cp)", "ωB97M-V": 1.09, "PBE0-D3(BJ)": 1.17, "r²SCAN-D4": 1.05, "B2GP-PLYP-D3(BJ)": 1.37}, {"member": "e⁻ + Ta(allyl)Cl4 → TaCl4 + allyl⁻ (X = allyl, allyl)", "ωB97M-V": 1.36, "PBE0-D3(BJ)": 1.44, "r²SCAN-D4": 1.4, "B2GP-PLYP-D3(BJ)": 1.61}, {"member": "e⁻ + TaHCl4 → TaCl4 + H⁻ (X = H)", "ωB97M-V": 1.63, "PBE0-D3(BJ)": 1.8, "r²SCAN-D4": 1.81, "B2GP-PLYP-D3(BJ)": 1.94, "CCSD(T)": 1.76}, {"member": "e⁻ + TaMeCl4 → TaCl4 + CH3⁻ (X = Me)", "ωB97M-V": 2.23, "PBE0-D3(BJ)": 2.39, "r²SCAN-D4": 2.39, "B2GP-PLYP-D3(BJ)": 2.44, "CCSD(T)": 2.28}, {"member": "e⁻ + TaEtCl4 → TaCl4 + C2H5⁻ (X = Et)", "ωB97M-V": 2.4, "PBE0-D3(BJ)": 2.56, "r²SCAN-D4": 2.55, "B2GP-PLYP-D3(BJ)": 2.66, "CCSD(T)": 2.48}, {"member": "e⁻ + Ta(iPr)Cl4 → TaCl4 + iPr⁻ (X = iPr, isopropyl)", "ωB97M-V": 2.31, "PBE0-D3(BJ)": 2.43, "r²SCAN-D4": 2.38, "B2GP-PLYP-D3(BJ)": 2.57}, {"member": "e⁻ + Ta(tBu)Cl4 → TaCl4 + tBu⁻ (X = tBu, tert-butyl)", "ωB97M-V": 1.98, "PBE0-D3(BJ)": 2.04, "r²SCAN-D4": 1.96, "B2GP-PLYP-D3(BJ)": 2.23}, {"member": "e⁻ + Ta(CH2SiMe3)Cl4 → TaCl4 + CH2SiMe3⁻ (X = CH2SiMe3, trimethylsilylmethyl)", "ωB97M-V": 1.68, "PBE0-D3(BJ)": 1.87, "r²SCAN-D4": 1.81, "B2GP-PLYP-D3(BJ)": 1.98}, {"member": "e⁻ + Ta(CH2Ph)Cl4 → TaCl4 + CH2Ph⁻ (X = CH2Ph, benzyl)", "ωB97M-V": 1.11, "PBE0-D3(BJ)": 1.17, "r²SCAN-D4": 1.1, "B2GP-PLYP-D3(BJ)": 1.43}, {"member": "e⁻ + Ta(CF3)Cl4 → TaCl4 + CF3⁻ (X = CF3, trifluoromethyl)", "ωB97M-V": 0.27, "PBE0-D3(BJ)": 0.51, "r²SCAN-D4": 0.6, "B2GP-PLYP-D3(BJ)": 0.53}, {"member": "e⁻ + Ta(vinyl)Cl4 → TaCl4 + C2H3⁻ (X = vinyl, vinyl)", "ωB97M-V": 1.94, "PBE0-D3(BJ)": 2.17, "r²SCAN-D4": 2.18, "B2GP-PLYP-D3(BJ)": 2.27, "CCSD(T)": 2.07}, {"member": "e⁻ + Ta(SiH3)Cl4 → TaCl4 + SiH3⁻ (X = SiH3, silyl)", "ωB97M-V": 0.41, "PBE0-D3(BJ)": 0.58, "r²SCAN-D4": 0.56, "B2GP-PLYP-D3(BJ)": 0.8, "CCSD(T)": 0.54}, {"member": "e⁻ + Ta(SiMe3)Cl4 → TaCl4 + SiMe3⁻ (X = SiMe3, trimethylsilyl)", "ωB97M-V": 1.17, "PBE0-D3(BJ)": 1.35, "r²SCAN-D4": 1.31, "B2GP-PLYP-D3(BJ)": 1.52}, {"member": "e⁻ + Ta(SiCl3)Cl4 → TaCl4 + SiCl3⁻ (X = SiCl3, trichlorosilyl)", "note": "Ta(SiCl3)Cl4 has 1 further Ta–Cl contact at a bonding distance (2.83 Å).", "ωB97M-V": -1.1, "PBE0-D3(BJ)": -0.85, "r²SCAN-D4": -0.83, "B2GP-PLYP-D3(BJ)": -0.65}, {"member": "e⁻ + Ta(GeH3)Cl4 → TaCl4 + GeH3⁻ (X = GeH3, germyl)", "ωB97M-V": 0.06, "PBE0-D3(BJ)": 0.24, "r²SCAN-D4": 0.22, "B2GP-PLYP-D3(BJ)": 0.51}, {"member": "e⁻ + TaFCl4 → TaCl4 + F⁻ (X = F)", "ωB97M-V": 1.94, "PBE0-D3(BJ)": 2.02, "r²SCAN-D4": 2.22, "B2GP-PLYP-D3(BJ)": 2.04, "CCSD(T)": 2.02}, {"member": "e⁻ + TaCl5 → TaCl4 + Cl⁻ (X = Cl)", "ωB97M-V": -0.07, "PBE0-D3(BJ)": 0.12, "r²SCAN-D4": 0.2, "B2GP-PLYP-D3(BJ)": 0.22, "CCSD(T)": 0.08}, {"member": "e⁻ + TaCl4Br → TaCl4 + Br⁻ (X = Br)", "ωB97M-V": -0.49, "PBE0-D3(BJ)": -0.29, "r²SCAN-D4": -0.22, "B2GP-PLYP-D3(BJ)": -0.13, "CCSD(T)": -0.35}, {"member": "e⁻ + TaCl4I → TaCl4 + I⁻ (X = I)", "ωB97M-V": -1.0, "PBE0-D3(BJ)": -0.75, "r²SCAN-D4": -0.73, "B2GP-PLYP-D3(BJ)": -0.51, "CCSD(T)": -0.83}, {"member": "e⁻ + TaCl4(NH2) → TaCl4 + NH2⁻ (X = NH2, amido)", "ωB97M-V": 2.91, "PBE0-D3(BJ)": 3.04, "r²SCAN-D4": 3.07, "B2GP-PLYP-D3(BJ)": 3.09, "CCSD(T)": 2.95}, {"member": "e⁻ + TaCl4(NHMe) → TaCl4 + NHMe⁻ (X = NHMe, methylamido)", "ωB97M-V": 2.97, "PBE0-D3(BJ)": 3.1, "r²SCAN-D4": 3.11, "B2GP-PLYP-D3(BJ)": 3.24, "CCSD(T)": 3.09}, {"member": "e⁻ + TaCl4(NHtBu) → TaCl4 + NHtBu⁻ (X = NHtBu, tert-butylamido)", "ωB97M-V": 2.65, "PBE0-D3(BJ)": 2.79, "r²SCAN-D4": 2.73, "B2GP-PLYP-D3(BJ)": 2.94}, {"member": "e⁻ + TaCl4(NMe2) → TaCl4 + NMe2⁻ (X = NMe2, dimethylamido)", "ωB97M-V": 2.68, "PBE0-D3(BJ)": 2.76, "r²SCAN-D4": 2.74, "B2GP-PLYP-D3(BJ)": 3.0}, {"member": "e⁻ + TaCl4(NEtMe) → TaCl4 + NEtMe⁻ (X = NEtMe, ethylmethylamido)", "ωB97M-V": 2.6, "PBE0-D3(BJ)": 2.69, "r²SCAN-D4": 2.65, "B2GP-PLYP-D3(BJ)": 2.93}, {"member": "e⁻ + TaCl4(NEt2) → TaCl4 + NEt2⁻ (X = NEt2, diethylamido)", "ωB97M-V": 2.55, "PBE0-D3(BJ)": 2.64, "r²SCAN-D4": 2.58, "B2GP-PLYP-D3(BJ)": 2.89}, {"member": "e⁻ + TaCl4(NiPr2) → TaCl4 + NiPr2⁻ (X = NiPr2, diisopropylamido)", "ωB97M-V": 2.46, "PBE0-D3(BJ)": 2.58, "r²SCAN-D4": 2.48, "B2GP-PLYP-D3(BJ)": 2.84}, {"member": "e⁻ + TaCl4(NC4H8) → TaCl4 + NC4H8⁻ (X = NC4H8, pyrrolidino)", "ωB97M-V": 2.75, "PBE0-D3(BJ)": 2.83, "r²SCAN-D4": 2.78, "B2GP-PLYP-D3(BJ)": 3.07}, {"member": "e⁻ + TaCl4(NSi2H6) → TaCl4 + NSi2H6⁻ (X = NSi2H6, disilylamido)", "ωB97M-V": 0.85, "PBE0-D3(BJ)": 0.98, "r²SCAN-D4": 0.92, "B2GP-PLYP-D3(BJ)": 1.29}, {"member": "e⁻ + TaCl4(OH) → TaCl4 + OH⁻ (X = OH, hydroxo)", "ωB97M-V": 2.57, "PBE0-D3(BJ)": 2.69, "r²SCAN-D4": 2.8, "B2GP-PLYP-D3(BJ)": 2.7, "CCSD(T)": 2.6}, {"member": "e⁻ + TaCl4(OMe) → TaCl4 + OCH3⁻ (X = OMe, methoxo)", "ωB97M-V": 2.48, "PBE0-D3(BJ)": 2.55, "r²SCAN-D4": 2.63, "B2GP-PLYP-D3(BJ)": 2.75, "CCSD(T)": 2.63}, {"member": "e⁻ + TaCl4(OEt) → TaCl4 + OEt⁻ (X = OEt, ethoxo)", "ωB97M-V": 2.43, "PBE0-D3(BJ)": 2.48, "r²SCAN-D4": 2.53, "B2GP-PLYP-D3(BJ)": 2.68}, {"member": "e⁻ + TaCl4(OiPr) → TaCl4 + OiPr⁻ (X = OiPr, isopropoxo)", "ωB97M-V": 2.4, "PBE0-D3(BJ)": 2.47, "r²SCAN-D4": 2.5, "B2GP-PLYP-D3(BJ)": 2.67}, {"member": "e⁻ + TaCl4(OtBu) → TaCl4 + OtBu⁻ (X = OtBu, tert-butoxo)", "ωB97M-V": 2.43, "PBE0-D3(BJ)": 2.51, "r²SCAN-D4": 2.52, "B2GP-PLYP-D3(BJ)": 2.72}, {"member": "e⁻ + TaCl4(OCH2CF3) → TaCl4 + OCH2CF3⁻ (X = OCH2CF3, 2,2,2-trifluoroethoxo)", "ωB97M-V": 1.47, "PBE0-D3(BJ)": 1.55, "r²SCAN-D4": 1.63, "B2GP-PLYP-D3(BJ)": 1.73}, {"member": "e⁻ + TaCl4(OPh) → TaCl4 + OPh⁻ (X = OPh, phenoxo)", "ωB97M-V": 0.97, "PBE0-D3(BJ)": 1.06, "r²SCAN-D4": 1.12, "B2GP-PLYP-D3(BJ)": 1.28}, {"member": "e⁻ + TaCl4(OSiH3) → TaCl4 + SiH3O⁻ (X = OSiH3, siloxo)", "ωB97M-V": 1.46, "PBE0-D3(BJ)": 1.55, "r²SCAN-D4": 1.58, "B2GP-PLYP-D3(BJ)": 1.74, "CCSD(T)": 1.56}, {"member": "e⁻ + TaCl4(OSiMe3) → TaCl4 + OSiMe3⁻ (X = OSiMe3, trimethylsiloxo)", "ωB97M-V": 1.95, "PBE0-D3(BJ)": 2.09, "r²SCAN-D4": 2.08, "B2GP-PLYP-D3(BJ)": 2.22}, {"member": "e⁻ + TaCl4(SMe) → TaCl4 + SMe⁻ (X = SMe, methanethiolato)", "ωB97M-V": 0.8, "PBE0-D3(BJ)": 1.04, "r²SCAN-D4": 1.1, "B2GP-PLYP-D3(BJ)": 1.21, "CCSD(T)": 0.99}, {"member": "e⁻ + TaCl4(StBu) → TaCl4 + StBu⁻ (X = StBu, tert-butanethiolato)", "ωB97M-V": 0.54, "PBE0-D3(BJ)": 0.82, "r²SCAN-D4": 0.84, "B2GP-PLYP-D3(BJ)": 1.0}, {"member": "e⁻ + TaCl4(O2CH) → TaCl4 + O2CH⁻ (X = O2CH, formato)", "ωB97M-V": 0.72, "PBE0-D3(BJ)": 0.72, "r²SCAN-D4": 0.88, "B2GP-PLYP-D3(BJ)": 0.91}, {"member": "e⁻ + TaCl4(OAc) → TaCl4 + OAc⁻ (X = OAc, acetato)", "ωB97M-V": 1.09, "PBE0-D3(BJ)": 1.11, "r²SCAN-D4": 1.26, "B2GP-PLYP-D3(BJ)": 1.29}, {"member": "e⁻ + TaCl4(acac) → TaCl4 + acac⁻ (X = acac, acetylacetonato)", "ωB97M-V": 1.53, "PBE0-D3(BJ)": 1.58, "r²SCAN-D4": 1.69, "B2GP-PLYP-D3(BJ)": 1.83}, {"member": "e⁻ + TaCl4(hfac) → TaCl4 + hfac⁻ (X = hfac, hexafluoroacetylacetonato)", "ωB97M-V": 0.12, "PBE0-D3(BJ)": 0.17, "r²SCAN-D4": 0.29, "B2GP-PLYP-D3(BJ)": 0.42}, {"member": "e⁻ + TaCl4(Me-amd) → TaCl4 + Me-amd⁻ (X = Me-amd, N,N'-dimethylacetamidinato)", "ωB97M-V": 2.32, "PBE0-D3(BJ)": 2.42, "r²SCAN-D4": 2.37, "B2GP-PLYP-D3(BJ)": 2.66}, {"member": "e⁻ + TaCl4(dmae) → TaCl4 + dmae⁻ (X = dmae, 2-dimethylaminoethoxo)", "ωB97M-V": 3.15, "PBE0-D3(BJ)": 3.13, "r²SCAN-D4": 3.14, "B2GP-PLYP-D3(BJ)": 3.49}, {"member": "e⁻ + TaCl4(dmp) → TaCl4 + dmp⁻ (X = dmp, 3-dimethylaminopropyl)", "ωB97M-V": 3.17, "PBE0-D3(BJ)": 3.23, "r²SCAN-D4": 3.15, "B2GP-PLYP-D3(BJ)": 3.51}], "agreement": {"margin": 0.05, "all methods": {"on_each_member's_sign": {"agree": 45, "disagree": 1}, "on_each_pair's_order": {"agree": 955, "disagree": 15, "too_close_to_tell": 65}}, "PBE0-D3(BJ) against ωB97M-V": {"on_each_member's_sign": {"agree": 45, "disagree": 1}, "on_each_pair's_order": {"agree": 989, "disagree": 2, "too_close_to_tell": 44}, "mean_difference": 0.122, "mean_absolute_difference_as_percent_of_the_mean_size": 7.2, "mean_absolute_difference_in_changes_between_members_as_percent_of_their_mean_size": 6.4}, "r²SCAN-D4 against ωB97M-V": {"on_each_member's_sign": {"agree": 45, "disagree": 1}, "on_each_pair's_order": {"agree": 979, "disagree": 4, "too_close_to_tell": 52}, "mean_difference": 0.135, "mean_absolute_difference_as_percent_of_the_mean_size": 8.2, "mean_absolute_difference_in_changes_between_members_as_percent_of_their_mean_size": 8.9}, "B2GP-PLYP-D3(BJ) against ωB97M-V": {"on_each_member's_sign": {"agree": 45, "disagree": 1}, "on_each_pair's_order": {"agree": 986, "disagree": 3, "too_close_to_tell": 46}, "mean_difference": 0.304, "mean_absolute_difference_as_percent_of_the_mean_size": 17.9, "mean_absolute_difference_in_changes_between_members_as_percent_of_their_mean_size": 7.3}, "CCSD(T) against ωB97M-V": {"on_each_member's_sign": {"agree": 14, "disagree": 1}, "on_each_pair's_order": {"agree": 103, "disagree": 0, "too_close_to_tell": 2}, "mean_difference": 0.113, "mean_absolute_difference_as_percent_of_the_mean_size": 6.7, "mean_absolute_difference_in_changes_between_members_as_percent_of_their_mean_size": 3.8}}}, {"quantity": "the threshold at 0 K of dissociative ionisation, in eV", "methods_and_checks": ["A threshold is the least energy that an electron has to bring for the parts at rest, with no barrier or resonance calculated, and a negative one means that the step gives out energy. Single points in PySCF, in a triple-zeta basis with diffuse functions (quadruple zeta for CCSD(T)), on ωB97X-D3(BJ) structures, with a shared spin–orbit shift and, unless the value is vertical, zero-point energy. A member may never have been made. Each ion has the lowest form that any start reached. Other isomers weren't searched for, and may lie lower. The check that follows covers only the members that are marked as within it. On 16 measured thresholds of dissociative ionisation (of halomethanes, three hydrides and three carbonyls), ωB97M-V is off by a mean of 0.25 eV (2.1%), which passes the limit of 3% that was set beforehand, as do its trends."], "members": [{"member": "e⁻ + TaCpCl4 → TaCl4⁺ + Cp + 2 e⁻ (X = Cp)", "ωB97M-V": 10.13, "PBE0-D3(BJ)": 10.03, "r²SCAN-D4": 9.76, "B2GP-PLYP-D3(BJ)": 10.23}, {"member": "e⁻ + Ta(allyl)Cl4 → TaCl4⁺ + allyl + 2 e⁻ (X = allyl, allyl)", "ωB97M-V": 9.1, "PBE0-D3(BJ)": 8.97, "r²SCAN-D4": 8.76, "B2GP-PLYP-D3(BJ)": 9.1}, {"member": "e⁻ + TaHCl4 → TaCl4⁺ + H + 2 e⁻ (X = H)", "ωB97M-V": 9.65, "PBE0-D3(BJ)": 9.52, "r²SCAN-D4": 9.51, "B2GP-PLYP-D3(BJ)": 9.47, "CCSD(T)": 9.62}, {"member": "e⁻ + TaMeCl4 → TaCl4⁺ + CH3 + 2 e⁻ (X = Me)", "ωB97M-V": 9.54, "PBE0-D3(BJ)": 9.45, "r²SCAN-D4": 9.28, "B2GP-PLYP-D3(BJ)": 9.41, "CCSD(T)": 9.47}, {"member": "e⁻ + TaEtCl4 → TaCl4⁺ + C2H5 + 2 e⁻ (X = Et)", "ωB97M-V": 9.41, "PBE0-D3(BJ)": 9.31, "r²SCAN-D4": 9.14, "B2GP-PLYP-D3(BJ)": 9.34, "CCSD(T)": 9.39}, {"member": "e⁻ + Ta(iPr)Cl4 → TaCl4⁺ + iPr + 2 e⁻ (X = iPr, isopropyl)", "ωB97M-V": 9.27, "PBE0-D3(BJ)": 9.15, "r²SCAN-D4": 8.98, "B2GP-PLYP-D3(BJ)": 9.25}, {"member": "e⁻ + Ta(tBu)Cl4 → TaCl4⁺ + tBu + 2 e⁻ (X = tBu, tert-butyl)", "ωB97M-V": 9.09, "PBE0-D3(BJ)": 8.93, "r²SCAN-D4": 8.75, "B2GP-PLYP-D3(BJ)": 9.11}, {"member": "e⁻ + Ta(CH2SiMe3)Cl4 → TaCl4⁺ + CH2SiMe3 + 2 e⁻ (X = CH2SiMe3, trimethylsilylmethyl)", "ωB97M-V": 9.81, "PBE0-D3(BJ)": 9.72, "r²SCAN-D4": 9.52, "B2GP-PLYP-D3(BJ)": 9.79}, {"member": "e⁻ + Ta(CH2Ph)Cl4 → TaCl4⁺ + CH2Ph + 2 e⁻ (X = CH2Ph, benzyl)", "note": "In the reference determinant of B2GP-PLYP-D3(BJ), CH2Ph is a mixture of spins (⟨S²⟩ is 0.95, against 0.75 for a pure doublet), which makes B2GP-PLYP-D3(BJ) less sure.", "ωB97M-V": 9.24, "PBE0-D3(BJ)": 9.12, "r²SCAN-D4": 8.91, "B2GP-PLYP-D3(BJ)": 9.43}, {"member": "e⁻ + Ta(CF3)Cl4 → TaCl4⁺ + CF3 + 2 e⁻ (X = CF3, trifluoromethyl)", "ωB97M-V": 9.37, "PBE0-D3(BJ)": 9.14, "r²SCAN-D4": 9.13, "B2GP-PLYP-D3(BJ)": 9.21}, {"member": "e⁻ + Ta(vinyl)Cl4 → TaCl4⁺ + C2H3 + 2 e⁻ (X = vinyl, vinyl)", "ωB97M-V": 9.9, "PBE0-D3(BJ)": 9.82, "r²SCAN-D4": 9.66, "B2GP-PLYP-D3(BJ)": 9.9, "CCSD(T)": 9.87}, {"member": "e⁻ + Ta(SiH3)Cl4 → TaCl4⁺ + SiH3 + 2 e⁻ (X = SiH3, silyl)", "ωB97M-V": 9.11, "PBE0-D3(BJ)": 9.02, "r²SCAN-D4": 8.85, "B2GP-PLYP-D3(BJ)": 9.07, "CCSD(T)": 9.05}, {"member": "e⁻ + Ta(SiMe3)Cl4 → TaCl4⁺ + SiMe3 + 2 e⁻ (X = SiMe3, trimethylsilyl)", "ωB97M-V": 9.35, "PBE0-D3(BJ)": 9.2, "r²SCAN-D4": 9.01, "B2GP-PLYP-D3(BJ)": 9.32}, {"member": "e⁻ + Ta(SiCl3)Cl4 → TaCl4⁺ + SiCl3 + 2 e⁻ (X = SiCl3, trichlorosilyl)", "note": "Ta(SiCl3)Cl4 has 1 further Ta–Cl contact at a bonding distance (2.83 Å).", "ωB97M-V": 9.18, "PBE0-D3(BJ)": 9.07, "r²SCAN-D4": 8.88, "B2GP-PLYP-D3(BJ)": 9.22}, {"member": "e⁻ + Ta(GeH3)Cl4 → TaCl4⁺ + GeH3 + 2 e⁻ (X = GeH3, germyl)", "ωB97M-V": 8.95, "PBE0-D3(BJ)": 8.95, "r²SCAN-D4": 8.81, "B2GP-PLYP-D3(BJ)": 9.06}, {"member": "e⁻ + TaFCl4 → TaCl4⁺ + F + 2 e⁻ (X = F)", "ωB97M-V": 12.53, "PBE0-D3(BJ)": 12.37, "r²SCAN-D4": 12.53, "B2GP-PLYP-D3(BJ)": 12.42, "CCSD(T)": 12.49}, {"member": "e⁻ + TaCl5 → TaCl4⁺ + Cl + 2 e⁻ (X = Cl)", "ωB97M-V": 10.77, "PBE0-D3(BJ)": 10.77, "r²SCAN-D4": 10.79, "B2GP-PLYP-D3(BJ)": 10.75, "CCSD(T)": 10.74}, {"member": "e⁻ + TaCl4Br → TaCl4⁺ + Br + 2 e⁻ (X = Br)", "ωB97M-V": 10.0, "PBE0-D3(BJ)": 10.11, "r²SCAN-D4": 10.13, "B2GP-PLYP-D3(BJ)": 10.13, "CCSD(T)": 10.05}, {"member": "e⁻ + TaCl4I → TaCl4⁺ + I + 2 e⁻ (X = I)", "ωB97M-V": 9.18, "PBE0-D3(BJ)": 9.34, "r²SCAN-D4": 9.29, "B2GP-PLYP-D3(BJ)": 9.43, "CCSD(T)": 9.24}, {"member": "e⁻ + TaCl4(NH2) → TaCl4⁺ + NH2 + 2 e⁻ (X = NH2, amido)", "ωB97M-V": 10.83, "PBE0-D3(BJ)": 10.71, "r²SCAN-D4": 10.63, "B2GP-PLYP-D3(BJ)": 10.76, "CCSD(T)": 10.81}, {"member": "e⁻ + TaCl4(NHMe) → TaCl4⁺ + NHMe + 2 e⁻ (X = NHMe, methylamido)", "ωB97M-V": 10.62, "PBE0-D3(BJ)": 10.5, "r²SCAN-D4": 10.38, "B2GP-PLYP-D3(BJ)": 10.63, "CCSD(T)": 10.66}, {"member": "e⁻ + TaCl4(NHtBu) → TaCl4⁺ + NHtBu + 2 e⁻ (X = NHtBu, tert-butylamido)", "ωB97M-V": 10.64, "PBE0-D3(BJ)": 10.53, "r²SCAN-D4": 10.39, "B2GP-PLYP-D3(BJ)": 10.69}, {"member": "e⁻ + TaCl4(NMe2) → TaCl4⁺ + NMe2 + 2 e⁻ (X = NMe2, dimethylamido)", "ωB97M-V": 10.4, "PBE0-D3(BJ)": 10.29, "r²SCAN-D4": 10.16, "B2GP-PLYP-D3(BJ)": 10.49}, {"member": "e⁻ + TaCl4(NEtMe) → TaCl4⁺ + NEtMe + 2 e⁻ (X = NEtMe, ethylmethylamido)", "ωB97M-V": 10.42, "PBE0-D3(BJ)": 10.31, "r²SCAN-D4": 10.17, "B2GP-PLYP-D3(BJ)": 10.52}, {"member": "e⁻ + TaCl4(NEt2) → TaCl4⁺ + NEt2 + 2 e⁻ (X = NEt2, diethylamido)", "ωB97M-V": 10.46, "PBE0-D3(BJ)": 10.35, "r²SCAN-D4": 10.2, "B2GP-PLYP-D3(BJ)": 10.59}, {"member": "e⁻ + TaCl4(NiPr2) → TaCl4⁺ + NiPr2 + 2 e⁻ (X = NiPr2, diisopropylamido)", "ωB97M-V": 10.45, "PBE0-D3(BJ)": 10.35, "r²SCAN-D4": 10.16, "B2GP-PLYP-D3(BJ)": 10.6}, {"member": "e⁻ + TaCl4(NC4H8) → TaCl4⁺ + NC4H8 + 2 e⁻ (X = NC4H8, pyrrolidino)", "ωB97M-V": 10.5, "PBE0-D3(BJ)": 10.38, "r²SCAN-D4": 10.25, "B2GP-PLYP-D3(BJ)": 10.63}, {"member": "e⁻ + TaCl4(NSi2H6) → TaCl4⁺ + NSi2H6 + 2 e⁻ (X = NSi2H6, disilylamido)", "ωB97M-V": 11.08, "PBE0-D3(BJ)": 10.97, "r²SCAN-D4": 10.79, "B2GP-PLYP-D3(BJ)": 11.26}, {"member": "e⁻ + TaCl4(OH) → TaCl4⁺ + OH + 2 e⁻ (X = OH, hydroxo)", "ωB97M-V": 11.54, "PBE0-D3(BJ)": 11.4, "r²SCAN-D4": 11.43, "B2GP-PLYP-D3(BJ)": 11.46, "CCSD(T)": 11.52}, {"member": "e⁻ + TaCl4(OMe) → TaCl4⁺ + OCH3 + 2 e⁻ (X = OMe, methoxo)", "ωB97M-V": 11.2, "PBE0-D3(BJ)": 11.05, "r²SCAN-D4": 11.04, "B2GP-PLYP-D3(BJ)": 11.28, "CCSD(T)": 11.31}, {"member": "e⁻ + TaCl4(OEt) → TaCl4⁺ + OEt + 2 e⁻ (X = OEt, ethoxo)", "note": "OEt keeps 1 imaginary mode, of up to 64i cm⁻¹, which pushing the atoms that way didn't remove.", "ωB97M-V": 11.23, "PBE0-D3(BJ)": 11.07, "r²SCAN-D4": 11.05, "B2GP-PLYP-D3(BJ)": 11.31}, {"member": "e⁻ + TaCl4(OiPr) → TaCl4⁺ + OiPr + 2 e⁻ (X = OiPr, isopropoxo)", "ωB97M-V": 11.38, "PBE0-D3(BJ)": 11.23, "r²SCAN-D4": 11.19, "B2GP-PLYP-D3(BJ)": 11.47}, {"member": "e⁻ + TaCl4(OtBu) → TaCl4⁺ + OtBu + 2 e⁻ (X = OtBu, tert-butoxo)", "ωB97M-V": 11.47, "PBE0-D3(BJ)": 11.3, "r²SCAN-D4": 11.25, "B2GP-PLYP-D3(BJ)": 11.57}, {"member": "e⁻ + TaCl4(OCH2CF3) → TaCl4⁺ + OCH2CF3 + 2 e⁻ (X = OCH2CF3, 2,2,2-trifluoroethoxo)", "ωB97M-V": 11.18, "PBE0-D3(BJ)": 11.02, "r²SCAN-D4": 11.01, "B2GP-PLYP-D3(BJ)": 11.25}, {"member": "e⁻ + TaCl4(OPh) → TaCl4⁺ + OPh + 2 e⁻ (X = OPh, phenoxo)", "note": "In the reference determinant of B2GP-PLYP-D3(BJ), OPh is a mixture of spins (⟨S²⟩ is 0.97, against 0.75 for a pure doublet), which makes B2GP-PLYP-D3(BJ) less sure.", "ωB97M-V": 10.42, "PBE0-D3(BJ)": 10.35, "r²SCAN-D4": 10.3, "B2GP-PLYP-D3(BJ)": 10.71}, {"member": "e⁻ + TaCl4(OSiH3) → TaCl4⁺ + SiH3O + 2 e⁻ (X = OSiH3, siloxo)", "ωB97M-V": 11.88, "PBE0-D3(BJ)": 11.74, "r²SCAN-D4": 11.69, "B2GP-PLYP-D3(BJ)": 11.97, "CCSD(T)": 11.96}, {"member": "e⁻ + TaCl4(OSiMe3) → TaCl4⁺ + OSiMe3 + 2 e⁻ (X = OSiMe3, trimethylsiloxo)", "ωB97M-V": 12.1, "PBE0-D3(BJ)": 11.96, "r²SCAN-D4": 11.88, "B2GP-PLYP-D3(BJ)": 12.21}, {"member": "e⁻ + TaCl4(SMe) → TaCl4⁺ + SMe + 2 e⁻ (X = SMe, methanethiolato)", "ωB97M-V": 9.86, "PBE0-D3(BJ)": 9.87, "r²SCAN-D4": 9.82, "B2GP-PLYP-D3(BJ)": 9.96, "CCSD(T)": 9.92}, {"member": "e⁻ + TaCl4(StBu) → TaCl4⁺ + StBu + 2 e⁻ (X = StBu, tert-butanethiolato)", "ωB97M-V": 9.84, "PBE0-D3(BJ)": 9.88, "r²SCAN-D4": 9.81, "B2GP-PLYP-D3(BJ)": 9.99}, {"member": "e⁻ + TaCl4(O2CH) → TaCl4⁺ + O2CH + 2 e⁻ (X = O2CH, formato)", "ωB97M-V": 11.47, "PBE0-D3(BJ)": 11.19, "r²SCAN-D4": 11.11, "B2GP-PLYP-D3(BJ)": 11.55}, {"member": "e⁻ + TaCl4(OAc) → TaCl4⁺ + OAc + 2 e⁻ (X = OAc, acetato)", "ωB97M-V": 11.57, "PBE0-D3(BJ)": 11.26, "r²SCAN-D4": 11.15, "B2GP-PLYP-D3(BJ)": 11.48}, {"member": "e⁻ + TaCl4(acac) → TaCl4⁺ + acac + 2 e⁻ (X = acac, acetylacetonato)", "ωB97M-V": 11.5, "PBE0-D3(BJ)": 11.4, "r²SCAN-D4": 11.42, "B2GP-PLYP-D3(BJ)": 11.66}, {"member": "e⁻ + TaCl4(hfac) → TaCl4⁺ + hfac + 2 e⁻ (X = hfac, hexafluoroacetylacetonato)", "ωB97M-V": 11.38, "PBE0-D3(BJ)": 11.29, "r²SCAN-D4": 11.33, "B2GP-PLYP-D3(BJ)": 11.61}, {"member": "e⁻ + TaCl4(Me-amd) → TaCl4⁺ + Me-amd + 2 e⁻ (X = Me-amd, N,N'-dimethylacetamidinato)", "ωB97M-V": 11.26, "PBE0-D3(BJ)": 11.13, "r²SCAN-D4": 10.96, "B2GP-PLYP-D3(BJ)": 11.46}, {"member": "e⁻ + TaCl4(dmae) → TaCl4⁺ + dmae + 2 e⁻ (X = dmae, 2-dimethylaminoethoxo)", "ωB97M-V": 12.15, "PBE0-D3(BJ)": 11.83, "r²SCAN-D4": 11.66, "B2GP-PLYP-D3(BJ)": 12.34}, {"member": "e⁻ + TaCl4(dmp) → TaCl4⁺ + dmp + 2 e⁻ (X = dmp, 3-dimethylaminopropyl)", "ωB97M-V": 10.46, "PBE0-D3(BJ)": 10.25, "r²SCAN-D4": 10.04, "B2GP-PLYP-D3(BJ)": 10.48}], "agreement": {"margin": 0.05, "all methods": {"on_each_member's_sign": {"agree": 46, "disagree": 0}, "on_each_pair's_order": {"agree": 931, "disagree": 32, "too_close_to_tell": 72}}, "PBE0-D3(BJ) against ωB97M-V": {"on_each_member's_sign": {"agree": 46, "disagree": 0}, "on_each_pair's_order": {"agree": 971, "disagree": 9, "too_close_to_tell": 55}, "mean_difference": -0.115, "mean_absolute_difference_as_percent_of_the_mean_size": 1.2, "mean_absolute_difference_in_changes_between_members_as_percent_of_their_mean_size": 7.9}, "r²SCAN-D4 against ωB97M-V": {"on_each_member's_sign": {"agree": 46, "disagree": 0}, "on_each_pair's_order": {"agree": 959, "disagree": 19, "too_close_to_tell": 57}, "mean_difference": -0.215, "mean_absolute_difference_as_percent_of_the_mean_size": 2.2, "mean_absolute_difference_in_changes_between_members_as_percent_of_their_mean_size": 13.0}, "B2GP-PLYP-D3(BJ) against ωB97M-V": {"on_each_member's_sign": {"agree": 46, "disagree": 0}, "on_each_pair's_order": {"agree": 948, "disagree": 18, "too_close_to_tell": 69}, "mean_difference": 0.0587, "mean_absolute_difference_as_percent_of_the_mean_size": 1.0, "mean_absolute_difference_in_changes_between_members_as_percent_of_their_mean_size": 11.1}, "CCSD(T) against ωB97M-V": {"on_each_member's_sign": {"agree": 15, "disagree": 0}, "on_each_pair's_order": {"agree": 104, "disagree": 0, "too_close_to_tell": 1}, "mean_difference": 0.00533, "mean_absolute_difference_as_percent_of_the_mean_size": 0.5, "mean_absolute_difference_in_changes_between_members_as_percent_of_their_mean_size": 5.3}}}, {"quantity": "the threshold at 0 K of dissociative attachment, with the electron on what remains, in eV", "methods_and_checks": ["A threshold is the least energy that an electron has to bring for the parts at rest, with no barrier or resonance calculated, and a negative one means that the step gives out energy. Single points in PySCF, in a triple-zeta basis with diffuse functions (quadruple zeta for CCSD(T)), on ωB97X-D3(BJ) structures, with a shared spin–orbit shift and, unless the value is vertical, zero-point energy. A member may never have been made. Each ion has the lowest form that any start reached. Other isomers weren't searched for, and may lie lower. Thresholds of attachment aren't checked against measurements."], "members": [{"member": "e⁻ + TaCpCl4 → TaCl4⁻ + Cp (X = Cp)", "note": "The singlet of TaCl4⁻ lies too close to its triplet to be sure of its spin.", "ωB97M-V": 0.95, "PBE0-D3(BJ)": 1.11, "r²SCAN-D4": 1.04, "B2GP-PLYP-D3(BJ)": 1.46}, {"member": "e⁻ + Ta(allyl)Cl4 → TaCl4⁻ + allyl (X = allyl, allyl)", "note": "The singlet of TaCl4⁻ lies too close to its triplet to be sure of its spin.", "ωB97M-V": -0.08, "PBE0-D3(BJ)": 0.05, "r²SCAN-D4": 0.04, "B2GP-PLYP-D3(BJ)": 0.33}, {"member": "e⁻ + TaHCl4 → TaCl4⁻ + H (X = H)", "note": "The singlet of TaCl4⁻ lies too close to its triplet to be sure of its spin.", "ωB97M-V": 0.47, "PBE0-D3(BJ)": 0.6, "r²SCAN-D4": 0.79, "B2GP-PLYP-D3(BJ)": 0.7, "CCSD(T)": 0.66}, {"member": "e⁻ + TaMeCl4 → TaCl4⁻ + CH3 (X = Me)", "note": "The singlet of TaCl4⁻ lies too close to its triplet to be sure of its spin.", "ωB97M-V": 0.36, "PBE0-D3(BJ)": 0.53, "r²SCAN-D4": 0.56, "B2GP-PLYP-D3(BJ)": 0.64, "CCSD(T)": 0.51}, {"member": "e⁻ + TaEtCl4 → TaCl4⁻ + C2H5 (X = Et)", "note": "The singlet of TaCl4⁻ lies too close to its triplet to be sure of its spin.", "ωB97M-V": 0.24, "PBE0-D3(BJ)": 0.38, "r²SCAN-D4": 0.41, "B2GP-PLYP-D3(BJ)": 0.58, "CCSD(T)": 0.43}, {"member": "e⁻ + Ta(iPr)Cl4 → TaCl4⁻ + iPr (X = iPr, isopropyl)", "note": "The singlet of TaCl4⁻ lies too close to its triplet to be sure of its spin.", "ωB97M-V": 0.09, "PBE0-D3(BJ)": 0.23, "r²SCAN-D4": 0.26, "B2GP-PLYP-D3(BJ)": 0.48}, {"member": "e⁻ + Ta(tBu)Cl4 → TaCl4⁻ + tBu (X = tBu, tert-butyl)", "note": "The singlet of TaCl4⁻ lies too close to its triplet to be sure of its spin.", "ωB97M-V": -0.09, "PBE0-D3(BJ)": 0.0, "r²SCAN-D4": 0.03, "B2GP-PLYP-D3(BJ)": 0.34}, {"member": "e⁻ + Ta(CH2SiMe3)Cl4 → TaCl4⁻ + CH2SiMe3 (X = CH2SiMe3, trimethylsilylmethyl)", "note": "The singlet of TaCl4⁻ lies too close to its triplet to be sure of its spin.", "ωB97M-V": 0.63, "PBE0-D3(BJ)": 0.8, "r²SCAN-D4": 0.8, "B2GP-PLYP-D3(BJ)": 1.02}, {"member": "e⁻ + Ta(CH2Ph)Cl4 → TaCl4⁻ + CH2Ph (X = CH2Ph, benzyl)", "note": "The singlet of TaCl4⁻ lies too close to its triplet to be sure of its spin. In the reference determinant of B2GP-PLYP-D3(BJ), CH2Ph is a mixture of spins (⟨S²⟩ is 0.95, against 0.75 for a pure doublet), which makes B2GP-PLYP-D3(BJ) less sure.", "ωB97M-V": 0.06, "PBE0-D3(BJ)": 0.2, "r²SCAN-D4": 0.19, "B2GP-PLYP-D3(BJ)": 0.66}, {"member": "e⁻ + Ta(CF3)Cl4 → TaCl4⁻ + CF3 (X = CF3, trifluoromethyl)", "note": "The singlet of TaCl4⁻ lies too close to its triplet to be sure of its spin.", "ωB97M-V": 0.19, "PBE0-D3(BJ)": 0.21, "r²SCAN-D4": 0.41, "B2GP-PLYP-D3(BJ)": 0.44}, {"member": "e⁻ + Ta(vinyl)Cl4 → TaCl4⁻ + C2H3 (X = vinyl, vinyl)", "note": "The singlet of TaCl4⁻ lies too close to its triplet to be sure of its spin.", "ωB97M-V": 0.72, "PBE0-D3(BJ)": 0.9, "r²SCAN-D4": 0.94, "B2GP-PLYP-D3(BJ)": 1.13, "CCSD(T)": 0.92}, {"member": "e⁻ + Ta(SiH3)Cl4 → TaCl4⁻ + SiH3 (X = SiH3, silyl)", "note": "The singlet of TaCl4⁻ lies too close to its triplet to be sure of its spin.", "ωB97M-V": -0.07, "PBE0-D3(BJ)": 0.1, "r²SCAN-D4": 0.13, "B2GP-PLYP-D3(BJ)": 0.3, "CCSD(T)": 0.09}, {"member": "e⁻ + Ta(SiMe3)Cl4 → TaCl4⁻ + SiMe3 (X = SiMe3, trimethylsilyl)", "note": "The singlet of TaCl4⁻ lies too close to its triplet to be sure of its spin.", "ωB97M-V": 0.17, "PBE0-D3(BJ)": 0.27, "r²SCAN-D4": 0.29, "B2GP-PLYP-D3(BJ)": 0.55}, {"member": "e⁻ + Ta(SiCl3)Cl4 → TaCl4⁻ + SiCl3 (X = SiCl3, trichlorosilyl)", "note": "Ta(SiCl3)Cl4 has 1 further Ta–Cl contact at a bonding distance (2.83 Å). The singlet of TaCl4⁻ lies too close to its triplet to be sure of its spin.", "ωB97M-V": 0.0, "PBE0-D3(BJ)": 0.15, "r²SCAN-D4": 0.16, "B2GP-PLYP-D3(BJ)": 0.46}, {"member": "e⁻ + Ta(GeH3)Cl4 → TaCl4⁻ + GeH3 (X = GeH3, germyl)", "note": "The singlet of TaCl4⁻ lies too close to its triplet to be sure of its spin.", "ωB97M-V": -0.23, "PBE0-D3(BJ)": 0.02, "r²SCAN-D4": 0.09, "B2GP-PLYP-D3(BJ)": 0.29}, {"member": "e⁻ + TaFCl4 → TaCl4⁻ + F (X = F)", "note": "The singlet of TaCl4⁻ lies too close to its triplet to be sure of its spin.", "ωB97M-V": 3.35, "PBE0-D3(BJ)": 3.45, "r²SCAN-D4": 3.81, "B2GP-PLYP-D3(BJ)": 3.65, "CCSD(T)": 3.54}, {"member": "e⁻ + TaCl5 → TaCl4⁻ + Cl (X = Cl)", "note": "The singlet of TaCl4⁻ lies too close to its triplet to be sure of its spin.", "ωB97M-V": 1.59, "PBE0-D3(BJ)": 1.84, "r²SCAN-D4": 2.07, "B2GP-PLYP-D3(BJ)": 1.98, "CCSD(T)": 1.78}, {"member": "e⁻ + TaCl4Br → TaCl4⁻ + Br (X = Br)", "note": "The singlet of TaCl4⁻ lies too close to its triplet to be sure of its spin.", "ωB97M-V": 0.82, "PBE0-D3(BJ)": 1.18, "r²SCAN-D4": 1.41, "B2GP-PLYP-D3(BJ)": 1.36, "CCSD(T)": 1.09}, {"member": "e⁻ + TaCl4I → TaCl4⁻ + I (X = I)", "note": "The spin–orbit shift, which is only rough for a transition metal's ions, is 0.32 eV for this value. The singlet of TaCl4⁻ lies too close to its triplet to be sure of its spin.", "ωB97M-V": 0.0, "PBE0-D3(BJ)": 0.42, "r²SCAN-D4": 0.57, "B2GP-PLYP-D3(BJ)": 0.66, "CCSD(T)": 0.29}, {"member": "e⁻ + TaCl4(NH2) → TaCl4⁻ + NH2 (X = NH2, amido)", "note": "The singlet of TaCl4⁻ lies too close to its triplet to be sure of its spin.", "ωB97M-V": 1.65, "PBE0-D3(BJ)": 1.79, "r²SCAN-D4": 1.91, "B2GP-PLYP-D3(BJ)": 1.99, "CCSD(T)": 1.85}, {"member": "e⁻ + TaCl4(NHMe) → TaCl4⁻ + NHMe (X = NHMe, methylamido)", "note": "The singlet of TaCl4⁻ lies too close to its triplet to be sure of its spin.", "ωB97M-V": 1.44, "PBE0-D3(BJ)": 1.58, "r²SCAN-D4": 1.66, "B2GP-PLYP-D3(BJ)": 1.86, "CCSD(T)": 1.71}, {"member": "e⁻ + TaCl4(NHtBu) → TaCl4⁻ + NHtBu (X = NHtBu, tert-butylamido)", "note": "The singlet of TaCl4⁻ lies too close to its triplet to be sure of its spin.", "ωB97M-V": 1.46, "PBE0-D3(BJ)": 1.61, "r²SCAN-D4": 1.67, "B2GP-PLYP-D3(BJ)": 1.92}, {"member": "e⁻ + TaCl4(NMe2) → TaCl4⁻ + NMe2 (X = NMe2, dimethylamido)", "note": "The singlet of TaCl4⁻ lies too close to its triplet to be sure of its spin.", "ωB97M-V": 1.22, "PBE0-D3(BJ)": 1.37, "r²SCAN-D4": 1.44, "B2GP-PLYP-D3(BJ)": 1.72}, {"member": "e⁻ + TaCl4(NEtMe) → TaCl4⁻ + NEtMe (X = NEtMe, ethylmethylamido)", "note": "The singlet of TaCl4⁻ lies too close to its triplet to be sure of its spin.", "ωB97M-V": 1.24, "PBE0-D3(BJ)": 1.39, "r²SCAN-D4": 1.45, "B2GP-PLYP-D3(BJ)": 1.76}, {"member": "e⁻ + TaCl4(NEt2) → TaCl4⁻ + NEt2 (X = NEt2, diethylamido)", "note": "The singlet of TaCl4⁻ lies too close to its triplet to be sure of its spin.", "ωB97M-V": 1.28, "PBE0-D3(BJ)": 1.43, "r²SCAN-D4": 1.48, "B2GP-PLYP-D3(BJ)": 1.82}, {"member": "e⁻ + TaCl4(NiPr2) → TaCl4⁻ + NiPr2 (X = NiPr2, diisopropylamido)", "note": "The singlet of TaCl4⁻ lies too close to its triplet to be sure of its spin.", "ωB97M-V": 1.27, "PBE0-D3(BJ)": 1.43, "r²SCAN-D4": 1.44, "B2GP-PLYP-D3(BJ)": 1.83}, {"member": "e⁻ + TaCl4(NC4H8) → TaCl4⁻ + NC4H8 (X = NC4H8, pyrrolidino)", "note": "The singlet of TaCl4⁻ lies too close to its triplet to be sure of its spin.", "ωB97M-V": 1.32, "PBE0-D3(BJ)": 1.46, "r²SCAN-D4": 1.53, "B2GP-PLYP-D3(BJ)": 1.86}, {"member": "e⁻ + TaCl4(NSi2H6) → TaCl4⁻ + NSi2H6 (X = NSi2H6, disilylamido)", "note": "The singlet of TaCl4⁻ lies too close to its triplet to be sure of its spin.", "ωB97M-V": 1.9, "PBE0-D3(BJ)": 2.05, "r²SCAN-D4": 2.07, "B2GP-PLYP-D3(BJ)": 2.49}, {"member": "e⁻ + TaCl4(OH) → TaCl4⁻ + OH (X = OH, hydroxo)", "note": "The singlet of TaCl4⁻ lies too close to its triplet to be sure of its spin.", "ωB97M-V": 2.36, "PBE0-D3(BJ)": 2.48, "r²SCAN-D4": 2.71, "B2GP-PLYP-D3(BJ)": 2.69, "CCSD(T)": 2.56}, {"member": "e⁻ + TaCl4(OMe) → TaCl4⁻ + OCH3 (X = OMe, methoxo)", "note": "The singlet of TaCl4⁻ lies too close to its triplet to be sure of its spin.", "ωB97M-V": 2.02, "PBE0-D3(BJ)": 2.13, "r²SCAN-D4": 2.32, "B2GP-PLYP-D3(BJ)": 2.51, "CCSD(T)": 2.35}, {"member": "e⁻ + TaCl4(OEt) → TaCl4⁻ + OEt (X = OEt, ethoxo)", "note": "The singlet of TaCl4⁻ lies too close to its triplet to be sure of its spin. OEt keeps 1 imaginary mode, of up to 64i cm⁻¹, which pushing the atoms that way didn't remove.", "ωB97M-V": 2.05, "PBE0-D3(BJ)": 2.15, "r²SCAN-D4": 2.33, "B2GP-PLYP-D3(BJ)": 2.55}, {"member": "e⁻ + TaCl4(OiPr) → TaCl4⁻ + OiPr (X = OiPr, isopropoxo)", "note": "The singlet of TaCl4⁻ lies too close to its triplet to be sure of its spin.", "ωB97M-V": 2.2, "PBE0-D3(BJ)": 2.3, "r²SCAN-D4": 2.47, "B2GP-PLYP-D3(BJ)": 2.7}, {"member": "e⁻ + TaCl4(OtBu) → TaCl4⁻ + OtBu (X = OtBu, tert-butoxo)", "note": "The singlet of TaCl4⁻ lies too close to its triplet to be sure of its spin.", "ωB97M-V": 2.29, "PBE0-D3(BJ)": 2.38, "r²SCAN-D4": 2.53, "B2GP-PLYP-D3(BJ)": 2.8}, {"member": "e⁻ + TaCl4(OCH2CF3) → TaCl4⁻ + OCH2CF3 (X = OCH2CF3, 2,2,2-trifluoroethoxo)", "note": "The singlet of TaCl4⁻ lies too close to its triplet to be sure of its spin.", "ωB97M-V": 2.0, "PBE0-D3(BJ)": 2.1, "r²SCAN-D4": 2.29, "B2GP-PLYP-D3(BJ)": 2.48}, {"member": "e⁻ + TaCl4(OPh) → TaCl4⁻ + OPh (X = OPh, phenoxo)", "note": "The singlet of TaCl4⁻ lies too close to its triplet to be sure of its spin. In the reference determinant of B2GP-PLYP-D3(BJ), OPh is a mixture of spins (⟨S²⟩ is 0.97, against 0.75 for a pure doublet), which makes B2GP-PLYP-D3(BJ) less sure.", "ωB97M-V": 1.24, "PBE0-D3(BJ)": 1.42, "r²SCAN-D4": 1.58, "B2GP-PLYP-D3(BJ)": 1.94}, {"member": "e⁻ + TaCl4(OSiH3) → TaCl4⁻ + SiH3O (X = OSiH3, siloxo)", "note": "The singlet of TaCl4⁻ lies too close to its triplet to be sure of its spin.", "ωB97M-V": 2.7, "PBE0-D3(BJ)": 2.81, "r²SCAN-D4": 2.97, "B2GP-PLYP-D3(BJ)": 3.2, "CCSD(T)": 3.0}, {"member": "e⁻ + TaCl4(OSiMe3) → TaCl4⁻ + OSiMe3 (X = OSiMe3, trimethylsiloxo)", "note": "The singlet of TaCl4⁻ lies too close to its triplet to be sure of its spin.", "ωB97M-V": 2.92, "PBE0-D3(BJ)": 3.03, "r²SCAN-D4": 3.15, "B2GP-PLYP-D3(BJ)": 3.44}, {"member": "e⁻ + TaCl4(SMe) → TaCl4⁻ + SMe (X = SMe, methanethiolato)", "note": "The singlet of TaCl4⁻ lies too close to its triplet to be sure of its spin.", "ωB97M-V": 0.68, "PBE0-D3(BJ)": 0.95, "r²SCAN-D4": 1.1, "B2GP-PLYP-D3(BJ)": 1.19, "CCSD(T)": 0.97}, {"member": "e⁻ + TaCl4(StBu) → TaCl4⁻ + StBu (X = StBu, tert-butanethiolato)", "note": "The singlet of TaCl4⁻ lies too close to its triplet to be sure of its spin.", "ωB97M-V": 0.66, "PBE0-D3(BJ)": 0.96, "r²SCAN-D4": 1.09, "B2GP-PLYP-D3(BJ)": 1.22}, {"member": "e⁻ + TaCl4(O2CH) → TaCl4⁻ + O2CH (X = O2CH, formato)", "note": "The singlet of TaCl4⁻ lies too close to its triplet to be sure of its spin.", "ωB97M-V": 2.29, "PBE0-D3(BJ)": 2.27, "r²SCAN-D4": 2.38, "B2GP-PLYP-D3(BJ)": 2.78}, {"member": "e⁻ + TaCl4(OAc) → TaCl4⁻ + OAc (X = OAc, acetato)", "note": "The singlet of TaCl4⁻ lies too close to its triplet to be sure of its spin.", "ωB97M-V": 2.39, "PBE0-D3(BJ)": 2.34, "r²SCAN-D4": 2.43, "B2GP-PLYP-D3(BJ)": 2.71}, {"member": "e⁻ + TaCl4(acac) → TaCl4⁻ + acac (X = acac, acetylacetonato)", "note": "The singlet of TaCl4⁻ lies too close to its triplet to be sure of its spin.", "ωB97M-V": 2.32, "PBE0-D3(BJ)": 2.47, "r²SCAN-D4": 2.7, "B2GP-PLYP-D3(BJ)": 2.89}, {"member": "e⁻ + TaCl4(hfac) → TaCl4⁻ + hfac (X = hfac, hexafluoroacetylacetonato)", "note": "The singlet of TaCl4⁻ lies too close to its triplet to be sure of its spin.", "ωB97M-V": 2.2, "PBE0-D3(BJ)": 2.37, "r²SCAN-D4": 2.61, "B2GP-PLYP-D3(BJ)": 2.85}, {"member": "e⁻ + TaCl4(Me-amd) → TaCl4⁻ + Me-amd (X = Me-amd, N,N'-dimethylacetamidinato)", "note": "The singlet of TaCl4⁻ lies too close to its triplet to be sure of its spin.", "ωB97M-V": 2.08, "PBE0-D3(BJ)": 2.2, "r²SCAN-D4": 2.24, "B2GP-PLYP-D3(BJ)": 2.69}, {"member": "e⁻ + TaCl4(dmae) → TaCl4⁻ + dmae (X = dmae, 2-dimethylaminoethoxo)", "note": "The double hybrid lies 0.60 eV outside the other functionals' range for this value. Either side may be wrong, as where one determinant describes a species badly. The singlet of TaCl4⁻ lies too close to its triplet to be sure of its spin.", "ωB97M-V": 2.97, "PBE0-D3(BJ)": 2.9, "r²SCAN-D4": 2.94, "B2GP-PLYP-D3(BJ)": 3.57}, {"member": "e⁻ + TaCl4(dmp) → TaCl4⁻ + dmp (X = dmp, 3-dimethylaminopropyl)", "note": "The singlet of TaCl4⁻ lies too close to its triplet to be sure of its spin.", "ωB97M-V": 1.28, "PBE0-D3(BJ)": 1.33, "r²SCAN-D4": 1.32, "B2GP-PLYP-D3(BJ)": 1.71}], "agreement": {"margin": 0.05, "all methods": {"on_each_member's_sign": {"agree": 40, "disagree": 4, "too_close_to_tell": 2}, "on_each_pair's_order": {"agree": 931, "disagree": 32, "too_close_to_tell": 72}}, "PBE0-D3(BJ) against ωB97M-V": {"on_each_member's_sign": {"agree": 40, "disagree": 1, "too_close_to_tell": 5}, "on_each_pair's_order": {"agree": 971, "disagree": 8, "too_close_to_tell": 56}, "mean_difference": 0.142, "mean_absolute_difference_as_percent_of_the_mean_size": 11.5, "mean_absolute_difference_in_changes_between_members_as_percent_of_their_mean_size": 7.9}, "r²SCAN-D4 against ωB97M-V": {"on_each_member's_sign": {"agree": 40, "disagree": 2, "too_close_to_tell": 4}, "on_each_pair's_order": {"agree": 958, "disagree": 19, "too_close_to_tell": 58}, "mean_difference": 0.244, "mean_absolute_difference_as_percent_of_the_mean_size": 18.9, "mean_absolute_difference_in_changes_between_members_as_percent_of_their_mean_size": 13.1}, "B2GP-PLYP-D3(BJ) against ωB97M-V": {"on_each_member's_sign": {"agree": 40, "disagree": 4, "too_close_to_tell": 2}, "on_each_pair's_order": {"agree": 949, "disagree": 18, "too_close_to_tell": 68}, "mean_difference": 0.47, "mean_absolute_difference_as_percent_of_the_mean_size": 36.3, "mean_absolute_difference_in_changes_between_members_as_percent_of_their_mean_size": 11.1}, "CCSD(T) against ωB97M-V": {"on_each_member's_sign": {"agree": 13, "disagree": 1, "too_close_to_tell": 1}, "on_each_pair's_order": {"agree": 104, "disagree": 0, "too_close_to_tell": 1}, "mean_difference": 0.228, "mean_absolute_difference_as_percent_of_the_mean_size": 18.5, "mean_absolute_difference_in_changes_between_members_as_percent_of_their_mean_size": 5.4}}}]}